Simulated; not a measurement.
{"formula": "Sr2CaPt2", "space_group": "Immm", "property": "electric field gradients and quadrupole couplings", "method": {"name": "r²SCAN", "program": "dft", "known_error": "These runs use's own PAW data, which differ from the ground state's."}, "notes": ["The gradients are for atoms at rest. Vzz is the tensor's principal value of largest size. A coupling is the size of eQVzz/h, for the isotope's tabulated quadrupole moment Q (Stone, IAEA, INDC(NDS)-0833, 2021).", "Spin–orbit coupling is left out, which can move the gradients at and beside Pt. In our tests it moved some heavy elements' by next to nothing, and Bi's in Bi₂Se₃ by over half.", "We haven't compared a gradient at Pt with measurement, so the known error doesn't cover it."], "caution": "Some of these results are doubtful; see the notes after them.", "structure": {"cell": {"a": 4.364, "b": 6.715, "c": 9.483}, "sites": [["Sr", "4i", 0, 0, 0.3021], ["Ca", "2b", 0, 0.5, 0.5], ["Pt", "4g", 0, 0.2964, 0]], "relaxed_in": "r²SCAN", "starting_structure": "a calculated one from the Alexandria database"}, "values": {"sites": {"Sr": {"Vzz_1e21_V_per_m2": 2.3, "asymmetry": 0.46, "isotope": "87Sr", "quadrupole_coupling_size_MHz": 17.0, "highest_NQR_line_MHz": 2.78}, "Ca": {"Vzz_1e21_V_per_m2": 6.08, "asymmetry": 0.43, "isotope": "43Ca", "quadrupole_coupling_size_MHz": 6.0, "highest_NQR_line_MHz": 1.26}, "Pt": {"Vzz_1e21_V_per_m2": -17.1, "asymmetry": 0.92, "Vzz_axis": "along b (towards a neighbouring Pt)"}}}, "ground_state": {"method": "r²SCAN", "program": "dft", "energy_above_hull_meV_per_atom": 53, "magnetic_order": "none"}, "notes_on_the_results": {"notes": ["By Löwdin's projections in the DFT code, Pt's d orbitals hold 9.20 electrons, and dxy + dx²−y² − (dxz + dyz)/2 − dz² is +0.04, with z along the axis of Vzz. These counts move charge from anions to cations, so they compare only between sites with like neighbours, and to about 0.03 electron. A positive imbalance makes Vzz more positive, but uneven p orbitals, which aren't counted, often outweigh it.", "The gradient at Pt is what is left of large parts that cancel.", "At Sr and Ca, a coarser mesh of k-points may change the gradient by up to a quarter, or by 0.04 × 10²¹ V/m² where it is small.", "Where the asymmetry is near 1, Vzz's sign and axis say little."]}, "run_times": {"this_property": ["r²SCAN single point with electric field gradients (5 atoms, 2,880 k-points): 40 s on 4 vCPUs (Intel Xeon).", "r²SCAN single point with electric field gradients on a coarser k-mesh as a check (5 atoms, 1,536 k-points): 53 s on 4 vCPUs (Intel Xeon).", "r²SCAN single point (5 atoms, 648 k-points): 26 s on 4 vCPUs (Intel Xeon).", "Together these used 7.9 vCPU-minutes."]}}